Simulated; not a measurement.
{"formula": "K2Cu5(OH)4Cl8·2H2O", "space_group": "Pc", "property": "electric field gradients and quadrupole couplings", "method": {"name": "r²SCAN+U (U = 3 eV on Cu)", "program": "dft", "known_error": "In our tests on 74 crystals, none a known magnet or with a U, 83 quadrupole couplings lay typically 10% from the measured ones, but small ones can be far off, and in four salts with nearly degenerate d orbitals Fe's Mössbauer splittings were mostly 1.6 to 3 times too large."}, "notes": ["The gradients are for atoms at rest. Vzz is the tensor's principal value of largest size. A coupling is the size of eQVzz/h, for the isotope's tabulated quadrupole moment Q (Stone, IAEA, INDC(NDS)-0833, 2021). A site's number counts its element's sites in the structure's order.", "The gradients are those of the magnetic state, whose order, uneven filling of the orbitals or slight distortion can give a site a gradient or an asymmetry that the structure's symmetry forbids. Where it makes a site's atoms differ, the largest is given. An NQR line leaves out the hyperfine field of that order, which would split it.", "Our tests had no ²H. Where water or a CH₃, NH₃ or NH₄ group turns, a measured coupling is an average, and can be far smaller.", "The remaining notes are on the crystal's structure and ground state.", "In our tests on five chlorides and bromides, the gap in r²SCAN with a U was up to 1.5 eV too narrow.", "r²SCAN+U can choose the wrong magnetic order, or give one to a crystal that really has none."], "caution": "Some of these results are doubtful; see the notes after them.", "values": {"sites": {"K1": {"Vzz_1e21_V_per_m2": -1.21, "asymmetry": 0.81, "isotope": "39K", "quadrupole_coupling_size_MHz": 1.77, "highest_NQR_line_MHz": 0.974}, "K2": {"Vzz_1e21_V_per_m2": -1.47, "asymmetry": 0.53, "isotope": "39K", "quadrupole_coupling_size_MHz": 2.14, "highest_NQR_line_MHz": 1.12}, "Cu1": {"Vzz_1e21_V_per_m2": -11.6, "asymmetry": 0.06, "Vzz_axis": "at 86° to its shortest bond (to O)", "isotope": "63Cu", "quadrupole_coupling_size_MHz": 61.5, "highest_NQR_line_MHz": 30.8}, "Cu2": {"Vzz_1e21_V_per_m2": -17.9, "asymmetry": 0.28, "Vzz_axis": "at 86° to its shortest bond (to O)", "isotope": "63Cu", "quadrupole_coupling_size_MHz": 95.2, "highest_NQR_line_MHz": 48.2}, "Cu3": {"Vzz_1e21_V_per_m2": -13.4, "asymmetry": 0.41, "Vzz_axis": "at 89° to its shortest bond (to O)", "isotope": "63Cu", "quadrupole_coupling_size_MHz": 71.5, "highest_NQR_line_MHz": 36.7}, "Cu4": {"Vzz_1e21_V_per_m2": -18.0, "asymmetry": 0.34, "Vzz_axis": "at 86° to its shortest bond (to O)", "isotope": "63Cu", "quadrupole_coupling_size_MHz": 95.6, "highest_NQR_line_MHz": 48.7}, "Cu5": {"Vzz_1e21_V_per_m2": -11.6, "asymmetry": 0.06, "Vzz_axis": "at 86° to its shortest bond (to O)", "isotope": "63Cu", "quadrupole_coupling_size_MHz": 61.9, "highest_NQR_line_MHz": 31.0}, "O1": {"Vzz_1e21_V_per_m2": -15.3, "asymmetry": 0.77, "isotope": "17O", "quadrupole_coupling_size_MHz": 9.49, "highest_NQR_line_MHz": 2.61}, "O2": {"Vzz_1e21_V_per_m2": -15.1, "asymmetry": 0.79, "isotope": "17O", "quadrupole_coupling_size_MHz": 9.34, "highest_NQR_line_MHz": 2.56}, "O3": {"Vzz_1e21_V_per_m2": 8.37, "asymmetry": 0.54, "isotope": "17O", "quadrupole_coupling_size_MHz": 5.18, "highest_NQR_line_MHz": 1.48}, "O4": {"Vzz_1e21_V_per_m2": 8.48, "asymmetry": 0.25, "isotope": "17O", "quadrupole_coupling_size_MHz": 5.25, "highest_NQR_line_MHz": 1.56}, "O5": {"Vzz_1e21_V_per_m2": 8.53, "asymmetry": 0.31, "isotope": "17O", "quadrupole_coupling_size_MHz": 5.28, "highest_NQR_line_MHz": 1.56}, "O6": {"Vzz_1e21_V_per_m2": 8.45, "asymmetry": 0.43, "isotope": "17O", "quadrupole_coupling_size_MHz": 5.23, "highest_NQR_line_MHz": 1.52}, "H1": {"Vzz_1e21_V_per_m2": 3.98, "asymmetry": 0.12, "isotope": "2H", "quadrupole_coupling_size_MHz": 0.275, "highest_NQR_line_MHz": 0.215}, "H2": {"Vzz_1e21_V_per_m2": 3.97, "asymmetry": 0.11, "isotope": "2H", "quadrupole_coupling_size_MHz": 0.274, "highest_NQR_line_MHz": 0.213}, "H3": {"Vzz_1e21_V_per_m2": 4.25, "asymmetry": 0.11, "isotope": "2H", "quadrupole_coupling_size_MHz": 0.294, "highest_NQR_line_MHz": 0.229}, "H4": {"Vzz_1e21_V_per_m2": 3.88, "asymmetry": 0.03, "isotope": "2H", "quadrupole_coupling_size_MHz": 0.268, "highest_NQR_line_MHz": 0.203}, "H5": {"Vzz_1e21_V_per_m2": 3.89, "asymmetry": 0.02, "isotope": "2H", "quadrupole_coupling_size_MHz": 0.269, "highest_NQR_line_MHz": 0.203}, "H6": {"Vzz_1e21_V_per_m2": 3.89, "asymmetry": 0.02, "isotope": "2H", "quadrupole_coupling_size_MHz": 0.269, "highest_NQR_line_MHz": 0.203}, "H7": {"Vzz_1e21_V_per_m2": 3.91, "asymmetry": 0.03, "isotope": "2H", "quadrupole_coupling_size_MHz": 0.27, "highest_NQR_line_MHz": 0.204}, "H8": {"Vzz_1e21_V_per_m2": 4.27, "asymmetry": 0.12, "isotope": "2H", "quadrupole_coupling_size_MHz": 0.295, "highest_NQR_line_MHz": 0.23}, "Cl1": {"Vzz_1e21_V_per_m2": 12.8, "asymmetry": 0.39, "isotope": "35Cl", "quadrupole_coupling_size_MHz": 25.2, "highest_NQR_line_MHz": 12.9}, "Cl2": {"Vzz_1e21_V_per_m2": 14.5, "asymmetry": 0.19, "isotope": "35Cl", "quadrupole_coupling_size_MHz": 28.7, "highest_NQR_line_MHz": 14.4}, "Cl3": {"Vzz_1e21_V_per_m2": 9.72, "asymmetry": 0.09, "isotope": "35Cl", "quadrupole_coupling_size_MHz": 19.2, "highest_NQR_line_MHz": 9.61}, "Cl4": {"Vzz_1e21_V_per_m2": 8.91, "asymmetry": 0.23, "isotope": "35Cl", "quadrupole_coupling_size_MHz": 17.6, "highest_NQR_line_MHz": 8.88}, "Cl5": {"Vzz_1e21_V_per_m2": 8.63, "asymmetry": 0.16, "isotope": "35Cl", "quadrupole_coupling_size_MHz": 17.0, "highest_NQR_line_MHz": 8.56}, "Cl6": {"Vzz_1e21_V_per_m2": 9.96, "asymmetry": 0.03, "isotope": "35Cl", "quadrupole_coupling_size_MHz": 19.7, "highest_NQR_line_MHz": 9.84}, "Cl7": {"Vzz_1e21_V_per_m2": 14.3, "asymmetry": 0.17, "isotope": "35Cl", "quadrupole_coupling_size_MHz": 28.3, "highest_NQR_line_MHz": 14.2}, "Cl8": {"Vzz_1e21_V_per_m2": 14.2, "asymmetry": 0.16, "isotope": "35Cl", "quadrupole_coupling_size_MHz": 28.1, "highest_NQR_line_MHz": 14.1}}}, "structure": {"cell": {"a": 11.639, "b": 6.524, "c": 11.753, "beta": 91.4}, "sites": [["K", "2a", 0, 0.1392, 0], ["K", "2a", 0.1636, 0.3547, 0.6341], ["Cu", "2a", 0.3692, 0.2417, 0.0105], ["Cu", "2a", 0.5731, 0.0918, 0.5526], ["Cu", "2a", 0.5859, 0.2533, 0.8129], ["Cu", "2a", 0.5983, 0.4082, 0.073], ["Cu", "2a", 0.8022, 0.2636, 0.6178], ["O", "2a", 0.0188, 0.3513, 0.2125], ["O", "2a", 0.1554, 0.1462, 0.4], ["O", "2a", 0.4969, 0.3894, 0.9312], ["O", "2a", 0.5044, 0.1643, 0.1075], ["O", "2a", 0.6671, 0.3365, 0.5187], ["O", "2a", 0.6717, 0.1121, 0.6948], ["H", "2a", 0.047, 0.2472, 0.265], ["H", "2a", 0.1826, 0.2848, 0.3872], ["H", "2a", 0.2171, 0.0623, 0.3723], ["H", "2a", 0.4693, 0.479, 0.4026], ["H", "2a", 0.4818, 0.1509, 0.1863], ["H", "2a", 0.6906, 0.3495, 0.4402], ["H", "2a", 0.7012, 0.0173, 0.2246], ["H", "2a", 0.9467, 0.3939, 0.2439], ["Cl", "2a", 0.2285, 0.3742, 0.9001], ["Cl", "2a", 0.2504, 0.1214, 0.1401], ["Cl", "2a", 0.4473, 0.3474, 0.6778], ["Cl", "2a", 0.4565, 0.1054, 0.3925], ["Cl", "2a", 0.7137, 0.3955, 0.2345], ["Cl", "2a", 0.7218, 0.1557, 0.9483], ["Cl", "2a", 0.9218, 0.3741, 0.4853], ["Cl", "2a", 0.9389, 0.1328, 0.7303]], "relaxed_in": "r²SCAN+U (U = 3 eV on Cu)", "starting_structure": "a measured one from the Crystallography Open Database"}, "ground_state": {"method": "r²SCAN+U", "program": "dft", "energy_above_hull_meV_per_atom": 1, "magnetic_order": "ferrimagnetic"}, "notes_on_the_results": {"notes": ["By Löwdin's projections, Cu2's d orbitals hold 9.29 electrons, and dxy + dx²−y² − (dxz + dyz)/2 − dz² is −0.65, with z along the axis of Vzz; Cu3's d orbitals hold 9.32 electrons, and dxy + dx²−y² − (dxz + dyz)/2 − dz² is −0.60, with z along the axis of Vzz; Cu4's d orbitals hold 9.29 electrons, and dxy + dx²−y² − (dxz + dyz)/2 − dz² is −0.65, with z along the axis of Vzz. These counts move charge from anions to cations, so they compare only between sites with like neighbours, and to about 0.03 electron. A positive imbalance makes Vzz more positive, but uneven p orbitals, which aren't counted, often outweigh it.", "Where the asymmetry is near 1, Vzz's sign and axis say little.", "The remaining notes are on the crystal's structure and ground state.", "The crystal's relaxation began in space group P2_1/c with 58 atoms in the primitive cell, and didn't keep that symmetry.", "The electrons with a U may settle in several states, and this is the lowest that a search found in this cell."]}, "run_times": {"this_property": ["r²SCAN+U single point with electric field gradients (58 atoms, 54 k-points, spin-polarised): 4.4 min on 16 vCPUs (AMD EPYC).", "r²SCAN+U single point (58 atoms, 54 k-points, spin-polarised): 5.0 min on 16 vCPUs (AMD EPYC).", "Together these used 2.5 vCPU-hours."]}}